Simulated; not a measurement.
{"series": "Films of HfN (rock salt) with diffuse faces", "what_changes": "the face and the current's direction", "about": "These values are gathered from the members' own records, and the series may have further members that aren't given here. A pair of members is compared in the methods that have both. The methods disagree on it if two put it in opposite orders, each by more than any stated margin, and it's otherwise too close to tell if one is within that margin. Signs are counted likewise. A percentage is null where the mean size is within the margin. Agreement between methods doesn't show that they're right.", "quantities": [{"quantity": "the resistivity at 10 nm and 295 K, in µΩ cm", "methods_and_checks": ["Plane-wave PAW DFT, on perfect crystals, each at its functional's own 0 K lattice. Each film or square line is a flawless single crystal at 295 K, with the bulk's bands, and with walls that are assumed to scatter every electron diffusely. Grain boundaries, liners, surface states and confinement are left out, so the narrowest widths only show that model's limit. It's solved in the relaxation-time approximation, in which each state takes the transport time of the nearest patch of the Fermi surface in the bulk's full Boltzmann solution for scattering by phonons. A mean is over 192 evenly spread orientations, as for long grains in series. This model passed its lab check on elemental metals' films. With diffuse faces the main method differed from 16 measured rises in resistivity of thin single-crystal films, of 6 elemental metals and nearly all from one laboratory, by 39% on average (12 too low), where our limit for passing is 50%, and gave about half of the one magnet's. It differed from 12 less certain values by a factor of 1.5 on average. An earlier study of this model missed a stricter limit on more films. Lines are unchecked. No compound has a firm check. The indices count a conventional cell whose a, b and c are 4.53, 4.53 and 4.53 Å. In RPBE the program warned that its phonons hadn't converged with their meshes."], "members": [{"member": "(001), with the current along [110]", "r²SCAN": 17.8, "PBEsol": 13.0, "RPBE": 16.3, "r²SCAN with spin–orbit coupling": 18.6}, {"member": "(001), with the current at right angles to [110]", "r²SCAN": 17.8, "PBEsol": 13.0, "RPBE": 16.3, "r²SCAN with spin–orbit coupling": 18.6}, {"member": "(110), with the current along [1-10]", "r²SCAN": 19.0, "PBEsol": 14.6, "RPBE": 17.9, "r²SCAN with spin–orbit coupling": 19.9}, {"member": "(110), with the current at right angles to [1-10]", "r²SCAN": 18.0, "PBEsol": 13.3, "RPBE": 16.6, "r²SCAN with spin–orbit coupling": 18.7}, {"member": "(111), with the current along [10-1]", "r²SCAN": 18.6, "PBEsol": 14.1, "RPBE": 17.4, "r²SCAN with spin–orbit coupling": 19.5}, {"member": "(111), with the current at right angles to [10-1]", "r²SCAN": 18.6, "PBEsol": 14.1, "RPBE": 17.4, "r²SCAN with spin–orbit coupling": 19.5}], "agreement": {"margin": 0.2, "all methods": {"on_each_member's_sign": {"agree": 6, "disagree": 0}, "on_each_pair's_order": {"agree": 11, "disagree": 0, "too_close_to_tell": 4}}, "PBEsol against r²SCAN": {"on_each_member's_sign": {"agree": 6, "disagree": 0}, "on_each_pair's_order": {"agree": 11, "disagree": 0, "too_close_to_tell": 4}, "mean_difference": -4.62, "mean_absolute_difference_as_percent_of_the_mean_size": 25.2, "mean_absolute_difference_in_changes_between_members_as_percent_of_their_mean_size": 34.4}, "RPBE against r²SCAN": {"on_each_member's_sign": {"agree": 6, "disagree": 0}, "on_each_pair's_order": {"agree": 11, "disagree": 0, "too_close_to_tell": 4}, "mean_difference": -1.32, "mean_absolute_difference_as_percent_of_the_mean_size": 7.2, "mean_absolute_difference_in_changes_between_members_as_percent_of_their_mean_size": 34.4}, "r²SCAN with spin–orbit coupling against r²SCAN": {"on_each_member's_sign": {"agree": 6, "disagree": 0}, "on_each_pair's_order": {"agree": 11, "disagree": 0, "too_close_to_tell": 4}, "mean_difference": 0.833, "mean_absolute_difference_as_percent_of_the_mean_size": 4.6, "mean_absolute_difference_in_changes_between_members_as_percent_of_their_mean_size": 15.6}}}]}